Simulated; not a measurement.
{"formula": "MgTaCoRu", "space_group": "F-43m", "property": "magnetic ground state among collinear orders", "method": {"name": "r²SCAN", "program": "dft", "known_error": "On metals of V to Ni other than oxides and halides in our tests, it told rightly whether a magnet has a net moment or is an antiferromagnet in 82 of 96, made strong magnets' net moments 14% too large on average, and gave moments to 13 of 22 that have no magnetic order. Its competing phases and elements may have used any of our builds. Put on one zero, their energies agreed within 0.13 meV per atom in nine of ten, but about one magnetic run in fifty ended in another state."}, "notes": ["The moments are spins alone, and a site's is that within a sphere whose radius is about 0.4 of its atom's shortest bond.", "The values with spin–orbit coupling rest on a further run, with no atom moved and the spins started along c. All the others leave it out.", "r²SCAN puts the magnetic metals Cr, Fe and Co too low in energy beside many of their compounds, so one that has been made can seem unstable, most of all where that element is among its competing phases.", "Plain r²SCAN's moments in the antiferromagnetic metals that we tested were about right where the measured ones are large, but 1 to 2 μB too high where those are about 2 μB or less. Plain r²SCAN also gives moments, small or large, to many metals that have no magnetic order."], "caution": "Some of these results are doubtful; see the notes after them.", "values": {"magnetic_order": "antiferromagnetic", "kind_of_order_is_decided_in_this_method": true, "net_moment_μB_per_formula_unit": 0.0, "site_moments_μB": {"Co": [0.78, -0.78], "Ru": [0.1, -0.1]}, "with_spin_orbit": {"sizes_of_spin_moments_μB": {"Co": 0.76}}, "without_it_on_the_same_k_points": {"sizes_of_spin_moments_μB": {"Co": 0.77}}, "list_of_orders": [{"order": "the ground state's order (spins opposed in 2/3 of the Co–Co pairs at 4.32 Å)", "energy_meV_per_magnetic_atom": -7.7}, {"order": "parallel spins on Co (0.2 μB on Co)", "energy_meV_per_magnetic_atom": 0}, {"order": "spins opposed in half of the Co–Co pairs at 4.32 Å (0.4 μB on Co)", "energy_meV_per_magnetic_atom": 0.3}, {"order": "no moments", "energy_meV_per_magnetic_atom": 1.5}]}, "structure": {"cell": {"a": 6.118}, "sites": [["Mg", "4a", 0, 0, 0], ["Ta", "4b", 0.5, 0.5, 0.5], ["Co", "4c", 0.25, 0.25, 0.25], ["Ru", "4d", 0.75, 0.75, 0.75]], "relaxed_in": "r²SCAN", "starting_structure": "a calculated one from the Alexandria database"}, "ground_state": {"method": "r²SCAN", "program": "dft", "energy_above_hull_meV_per_atom": 38}, "notes_on_the_results": {"notes": ["By their coarse meshes of k-points, the list's energies can be several meV off.", "Spins are opposed in 2/3 of the Co–Co pairs at 4.33 Å and in none at 6.12 Å. The spins form alternating (100) layers, 3.1 Å apart. DFT often gives a metal weak moments that the real one lacks, so this one's may not be real.", "This is the lowest state found from five collinear starts. The list's distances and energies, per Co, are from rougher runs with fewer k-points, on the structure relaxed from parallel spins. With the two compared states relaxed and with the full k-points, this state lies 10.4 meV per Co below the state whose large Co spins are parallel."]}}